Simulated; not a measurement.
{"step": "Si• + HF → Si–F + H", "site": "a dangling bond on Si, backed by two Si and one O", "place": "0.7 Å into the Si from interface 2, Si(001) under SiO₂", "stack": "SiO₂ on Si(001) (model 3)", "series": ["a molecule that passivates one dangling bond and frees an H atom (at H111, a dangling bond on Si, backed by two Si and one O) in a stack of SiO₂ on Si(001) (model 3), by the molecule", "the step X• + HF → X–F + H (X is the site's own atom), at the dangling bonds in a stack of SiO₂ on Si(001) (model 3)", "X• + HF → X–F + H (X is the site's own atom), at the dangling bond that H111 leaves in a stack of SiO₂ on Si(001) (model 3), and in stacks of the same bonding, by the channel's share of Ge"], "model": "The clean cell has 208 atoms and is 10.9 × 10.9 Å in the plane. It repeats 18 Å of Si and 12 Å of amorphous SiO₂, with no vacuum. In the plane the Si has r²SCAN's lattice constant (a = 5.444 Å). The film is one small, fully bonded network of about 2.2 g/cm³, which stands in for the glass. The channel's atoms with one, two and three bonds to O number 2, 5 and 2 at interface 1, and 2, 5 and 0 at interface 2. The cell is one of 48 networks that were annealed by switching bonds under a model of springs, with six H atoms on chosen sorts of site. The learned potential PET-MAD relaxed the lowest, and r²SCAN chose among eight for a low energy, a clean gap, a small field in the channel and a usual density. The cell was aged until 47 anneals and pushes with PET-MAD proposed nothing that r²SCAN put 0.01 eV lower. r²SCAN then relaxed its atoms and its period. A real interface has many local structures, and this is only one. The disorder of so small a cell leaves a built-in field of about 0.5 V/nm in the film, in HSE06, which shifts its levels with depth.", "method": "Plane-wave PAW DFT in our DFT code, with waves that fade out about a cutoff of 510 eV and end at 561, the one k-point (¼, ¼, ¼) and 0.01 eV of Gaussian smearing. A model of springs sketched routes for this step, with its possible partners and the sides from which they meet. A learned potential followed those, and proposed 2 routes. The meta-GGA r²SCAN took a single point at each one's top, and relaxed the ends of each, with all atoms free in a fixed lattice. It ran a climbing-image nudged elastic band of five inner images on 2 of them, and the one with about the lowest top is given, with a preference for the named bonds and for low ends. The values in the screened hybrid HSE06, the double range-separated hybrid HISS, the long-range corrected hybrid LC-ωPBE, r²SCAN+rVV10 and the GGA RPBE are single points on r²SCAN's structures. The periodic images of each stage's fitted dipole are removed by this study's own model of layered dielectrics. Every functional's start, top and end were solved with a search for lower electronic states. This is one step at one site of one model, and another mechanism can be lower. The energies have no vibrations, tunnelling or temperature.", "known_errors": "Against 10 measured activation energies of H₂'s reaction with dangling bonds and of the H's loss, with zero-point terms, HSE06 was 0.35 eV off on average (16% of their size). That missed our marks, but beat predicting no change between like cases. The others' mean misses were: HISS 0.36 eV (17%), r²SCAN 0.39 eV (18%). At the Si and Ge of a channel, its barriers counted from H₂ in the gas were on average 0.33 eV too low (21%), and its energies to free an H atom 0.48 eV too high (18%). Some of the measured barriers count from H₂ dissolved in the oxide, which could move that first error by 0.1 eV (6%) either way. Those are all in Si, SiGe, SiC or SiO₂, and no other material's, passivant's or step's energy was checked. In 162 cases drawn at random, a wider search from another seed found a top over 0.1 eV lower in r²SCAN for 11, by up to 1.05 eV (65% of its barrier). In 124 cases, VASP's r²SCAN barrier on the same structures differed by 0.01 eV on average (0.9%). A site alone was relaxed once from the clean stack's structure, with no search for lower forms. ", "notes": ["In r²SCAN the H that is given off ends bonded to Si12, and not as a free atom.", "The hybrids' values are single points on r²SCAN's path.", "In HSE06, HISS, LC-ωPBE, r²SCAN, r²SCAN+rVV10 and RPBE the top has an electron in the stack's own bands, or on atoms further from the site. Its energy then may depend on this thin cell, so no barrier or reaction energy uses it."], "conventions": "The reaction energy is the end's less the start's. Each is this route's own local minimum, with the reactants or the products side by side, and their lowest form can lie well under it. Atoms keep their numbers in the clean stack, but for added ones and the site's own H, which follow those, and z runs across the layers. Each near atom is given in one periodic image, so a bond may cross the cell's edge. An IAO charge is an atom's charge in our DFT code's intrinsic atomic orbitals.", "bonds_in_r²SCAN": {"broken": ["Si12–Si20", "F209–H210"], "formed": ["Si1–F209", "Si12–H210"]}, "reaction_energy_eV": {"HSE06": -0.72, "HISS": -0.74, "LC-ωPBE": -0.71, "r²SCAN": -0.92, "r²SCAN+rVV10": -0.93, "RPBE": -0.81}, "eV over the neutral dangling bond alone and HF in the gas": {"start": {"HSE06": 0.44, "HISS": 0.45, "LC-ωPBE": 0.47, "r²SCAN": 0.27, "r²SCAN+rVV10": 0.12, "RPBE": 0.82}, "end": {"HSE06": -0.28, "HISS": -0.3, "LC-ωPBE": -0.23, "r²SCAN": -0.65, "r²SCAN+rVV10": -0.81, "RPBE": 0.02}}, "eV over the neutral passivated site alone and a free H atom": {"start": {"HSE06": 0.12, "HISS": 0.24, "LC-ωPBE": 0.29, "r²SCAN": 0.11, "r²SCAN+rVV10": 0.05, "RPBE": 0.19}, "end": {"HSE06": -0.6, "HISS": -0.51, "LC-ωPBE": -0.41, "r²SCAN": -0.82, "r²SCAN+rVV10": -0.88, "RPBE": -0.62}}, "reaction_energy_between_the_separated_parts_eV": {"HSE06": 0.31, "HISS": 0.21, "LC-ωPBE": 0.18, "r²SCAN": 0.16, "r²SCAN+rVV10": 0.07, "RPBE": 0.63}, "agreement_of_the_functionals": {"all_give_the_reaction_energy_one_sign": true}, "paths": {"r²SCAN": {"distance_along_it_angstrom": [0.0, 0.57, 1.02, 1.62, 2.13, 2.91, 3.71], "uncorrected_energy_eV": [0.0, 0.03, 0.28, 0.56, 0.73, -0.7, -0.92], "lengths_angstrom": {"Si1–F209": [2.98, 2.75, 2.64, 2.39, 1.89, 1.6, 1.6], "Si12–Si20": [2.41, 2.41, 2.41, 2.42, 2.49, 2.69, 2.81], "Si12–H210": [3.12, 3.24, 2.92, 2.61, 2.36, 1.56, 1.54], "F209–H210": [0.97, 0.96, 0.94, 0.94, 1.02, 1.93, 2.42]}}}, "hydrogen's_vibrations_in_r²SCAN": {"moving_atoms_with_all_others_held": ["H210"], "harmonic_modes_per_cm": {"start": [830, 939, 3000], "top": [515, 772, 1541], "end": [486, 606, 1879]}, "note": "The top's unstable mode needs atoms that are held here, so it isn't among these, and the top's zero-point term keeps a mode too many.", "zero_point_energy_to_add_eV": {"barrier": {"H": -0.12, "D": -0.085}, "reverse_barrier": {"H": -0.009, "D": -0.006}, "reaction_energy": {"H": -0.112, "D": -0.079}}}, "electrons_in_HSE06": {"gap of Si, eV": 1.13, "start": {"iao_charges": {"F209": -0.52, "H210": 0.44, "Si1": 0.53}, "hirshfeld_spins": {"Si1": 0.43}, "localised orbitals over the valence edge of Si": [{"eV": 0.22, "spin": "up", "filling": 1.0, "largest_shares": {"Si1": 0.37, "O154": 0.06, "Si9": 0.06}}]}, "top": {"iao_charges": {"F209": -0.37, "H210": 0.4, "Si1": 0.93}, "hirshfeld_spins": {"Si12": 0.06, "H210": 0.05, "Si2": 0.04, "Si20": 0.04}}, "end": {"iao_charges": {"F209": -0.53, "H210": -0.07, "Si1": 1.12}, "hirshfeld_spins": {"Si20": 0.31, "H210": 0.11, "Si12": 0.09, "Si3": 0.05}, "localised orbitals over the valence edge of Si": [{"eV": 0.73, "spin": "down", "filling": 0.0, "largest_shares": {"Si20": 0.26, "H210": 0.11, "Si12": 0.07, "Si3": 0.05}}]}}, "ends_in_r²SCAN": {"start": [{"atom": "F209", "bonds_angstrom": {"H210": 0.966}}, {"atom": "H210", "bonds_angstrom": {"F209": 0.966}}, {"atom": "Si1", "bonds_angstrom": {"O154": 1.642, "Si10": 2.302, "Si9": 2.317}, "bond_angles_degrees": [114.7, 116.5, 121.7]}], "end": [{"atom": "F209", "bonds_angstrom": {"Si1": 1.598}}, {"atom": "H210", "bonds_angstrom": {"Si12": 1.538}}, {"atom": "Si1", "bonds_angstrom": {"F209": 1.598, "O154": 1.629, "Si9": 2.331, "Si10": 2.356}, "bond_angles_degrees": [101.0, 102.7, 103.8, 110.2, 117.8, 121.8]}]}, "near_atoms_in_r²SCAN_angstrom": {"start": {"H210": [0.38, -0.39, -0.61], "F209": [-0.52, -0.05, -0.47], "O187": [1.82, -0.59, -0.78], "Si12": [0.88, 1.87, 1.48], "Si1": [-1.01, -2.75, 0.71], "Si2": [2.47, 0.57, 0.28], "O156": [-2.8, 0.88, -0.91], "Si9": [-1.93, -0.89, 1.73], "Si17": [-0.47, 0.53, 2.93], "O207": [-0.96, 1.11, -2.87], "Si139": [-2.01, 1.87, -1.9], "O178": [0.59, -1.04, -3.04], "Si133": [2.05, -0.9, -2.39], "O160": [-1.17, 3.0, -1.09], "O154": [-1.15, -3.01, -0.91], "Si6": [-3.49, 0.25, 0.4], "Si3": [-0.32, 3.52, 0.22], "Si142": [-0.5, -0.11, -3.8], "Si10": [0.91, -3.6, 1.66], "O189": [-3.09, -2.46, -2.56], "Si129": [-2.24, -3.68, -1.91], "Si20": [2.27, 3.23, 2.9], "Si22": [-3.22, -2.21, 3.15], "Si19": [-0.48, -4.92, 3.04], "O185": [-3.23, -4.67, -1.08]}, "top, those over 0.1 Å from the start": {"H210": [0.0, 0.0, 0.0], "F209": [-0.33, -0.83, -0.49], "O187": [2.09, -0.7, -0.81], "Si12": [0.8, 1.76, 1.35], "Si1": [-0.79, -2.31, 0.58], "O156": [-2.55, 0.81, -0.77], "Si9": [-2.05, -0.89, 1.89], "O207": [-0.86, 1.05, -2.74], "O154": [-1.37, -3.15, -0.65], "Si10": [0.91, -3.52, 1.6], "Si129": [-2.3, -3.76, -1.84], "Si20": [2.21, 3.18, 2.83], "Si22": [-3.31, -2.3, 3.2], "Si19": [-0.52, -4.85, 2.97], "O185": [-3.35, -4.76, -1.14]}, "end, those over 0.1 Å from the start": {"H210": [-0.19, 0.9, 0.15], "F209": [-0.39, -1.3, -0.84], "O187": [2.06, -0.69, -0.85], "Si12": [0.65, 1.67, 1.19], "Si1": [-0.78, -2.28, 0.35], "Si2": [2.48, 0.51, 0.2], "O156": [-2.6, 0.86, -0.81], "O207": [-0.81, 1.03, -2.72], "O178": [0.75, -1.07, -3.19], "Si133": [2.17, -0.92, -2.46], "O160": [-1.18, 3.11, -1.17], "O154": [-1.6, -3.44, -0.45], "Si3": [-0.34, 3.61, 0.16], "Si10": [0.86, -3.48, 1.55], "O189": [-3.03, -2.54, -2.5], "Si129": [-2.38, -3.86, -1.81], "Si19": [-0.53, -4.84, 2.94], "O185": [-3.51, -4.88, -1.23]}}, "other_routes_in_r²SCAN": ["Its top lies 0.25 eV under the given one's, and in it Si1–Si10 also breaks."], "run_times": ["r²SCAN relaxation in our DFT code (208 atoms): 37 s on 16 vCPUs (AMD EPYC).", "r²SCAN single point with a search for lower states in our DFT code, 6 runs (207 to 209 atoms): 67 to 227 s each on 16 vCPUs (AMD EPYC, Intel Xeon).", "sketches of the reaction's routes from a model of springs: 3 s on 2 vCPUs (Intel Xeon).", "searches for saddles and their ends with a learned potential, and not DFT (209 atoms): 55 s on one shared H100.", "r²SCAN single point in our DFT code, 2 runs (209 atoms): 85 to 87 s each on 16 vCPUs (Intel Xeon 6975P-C).", "r²SCAN relaxation of a reaction's end in our DFT code, 6 runs (207 to 209 atoms): 76 to 255 s each on 16 vCPUs (AMD EPYC, AMD EPYC 9755, Intel Xeon).", "r²SCAN elastic band in our DFT code, 2 runs (209 atoms): 2,025 to 2,466 s each on 16 vCPUs (AMD EPYC 9R45, Intel Xeon).", "HSE06 single point with a search for lower states in our DFT code, 5 runs (207 to 209 atoms): 744 to 1,656 s each on 16 vCPUs (AMD EPYC, AMD EPYC 9755, Intel Xeon).", "HSE06 single point with a search for lower states in our DFT code (208 atoms): 27 s on one H100.", "HISS single point with a search for lower states in our DFT code, 6 runs (207 to 209 atoms): 825 to 5,471 s each on 16 vCPUs (AMD EPYC, Intel Xeon, Intel Xeon 6975P-C).", "RPBE single point with a search for lower states in our DFT code, 6 runs (207 to 209 atoms): 53 to 164 s each on 16 vCPUs (AMD EPYC, AMD EPYC 9755, Intel Xeon, Intel Xeon 6975P-C).", "r²SCAN+rVV10 single point with a search for lower states in our DFT code, 6 runs (207 to 209 atoms): 79 to 258 s each on 16 vCPUs (AMD EPYC, Intel Xeon).", "LC-ωPBE single point with a search for lower states in our DFT code, 5 runs (207 to 209 atoms): 2,112 to 10,307 s each on 16 vCPUs (AMD EPYC, Intel Xeon).", "LC-ωPBE single point with a search for lower states in our DFT code (208 atoms): 54 s on one H100.", "r²SCAN displacements of hydrogen in our DFT code, 3 runs (209 atoms): 209 to 425 s each on 16 vCPUs (AMD EPYC, AMD EPYC 9R45, Intel Xeon)."]}